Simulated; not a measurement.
{"formula": "PrSbO4", "space_group": "P2_1/c", "property": "lattice thermal conductivity", "of": {"temperature_K": 600}, "method": {"name": "the phonons' Boltzmann equation with three-phonon, four-phonon and isotope scattering, and wave-like tunnelling between branches, on forces from r²SCAN", "program": "Our DFT code, phono3py 4.13 and FourPhonon 1.3, with our own scripts for the force constants", "known_error": "In our test of r²SCAN near 300 K on 7 crystals with such strongly damped phonons, it was typically a factor of 1.4 from the measured value, and mostly too low."}, "notes": ["The crystal is taken as perfectly ordered, and any mixing of its elements on one kind of site, as in a solid solution, would usually lower the conductivity, and greatly if their masses differ widely.", "The conductivity is a mean over directions, for the perfect lattice as it is at 0 K, whether or not that survives to this temperature.", "The force constants were fitted to the forces in 70 randomly displaced supercells, with Born charges found by perturbation theory in our DFT code with r²SCAN.", "The strongest bonds set the cubic forces' share, which says little of a loosely held atom.", "The carriers' medians are weighted by the heat that each mode carries, and that of the free path needn't be the product of the other two. These medians follow whichever modes still carry the heat, so more scattering can raise them.", "Branches are counted from the lowest at each wavevector.", "The phonons' mesh has 225 wavevectors, and a listed mode's share of the heat is that of all its equivalent wavevectors together. The modes nearest Γ also stand for the longer waves that the mesh misses, so their shares, and those of the lowest frequencies, depend on the mesh. The four-phonon rates are sampled at random, so the lifetime and share of a mode that is scattered mostly that way can be far off.", "Tunnelling between branches is in the conductivity, and is left out of the shares of the heat and of the medians.", "The 4f levels of Pr, which scatter phonons and hold heat in a real crystal, are left out.", "Wavevectors q are in the reciprocal axes of the conventional cell.", "Our tests of these vibrations against measurement had no crystal with a partly filled 4f shell in the core.", "The values leave out spin–orbit coupling.", "The remaining notes are on the crystal's structure and ground state.", "Pr is calculated as trivalent, with its 4f electrons held in the core, so their moment and levels are left out. Its PAW file is pslibrary's, regenerated with an added f projector that was set by agreement with VASP.", "Pr's filled 4f level can really lie above the anions' bands, and narrow the gap greatly.", "The gap in r²SCAN is usually too narrow, unless a real 4f level lies inside it.", "The ground state's values with spin–orbit coupling are our DFT code's without it, plus the changes that VASP finds in r²SCAN, since our DFT code can't add it with our PAW files that hold 4f electrons in the core."], "caution": "Some of these results are doubtful; see the notes after them.", "values": {"conductivity_W_per_m_K": 2.1, "conductivity_by_axis_W_per_m_K": {"a": 1.4, "b": 2.3, "c": 2.7}, "isotopically_pure_conductivity_W_per_m_K": 2.1, "conductivity_in_100_nm_grains_W_per_m_K": 1.8, "conductivity_by_axis_within_one_100_nm_grain_W_per_m_K": {"a": 1.3, "b": 1.9, "c": 2.2}, "frequency_below_which_heat_is_carried_in_100_nm_grains_cm-1": {"50%": 74, "90%": 356}, "percent_of_heat_by_the_lowest_three_branches_in_100_nm_grains": 49, "lattice_thermal_diffusivity_mm2_per_s": 0.76, "isochoric_heat_capacity_MJ_per_m3_K": 2.84, "heat_carriers": {"median_free_path_nm": 9.8, "median_speed_km_per_s": 2.9, "median_lifetime_ps": 3.2, "percent_of_heat_capacity_that_carries_half_the_heat": 0.44}, "frequency_below_which_heat_is_carried_cm-1": {"50%": 59, "90%": 292}, "percent_of_heat_by_frequency_cm-1": {"0 to 50": 39, "50 to 100": 29, "100 to 150": 13, "150 to 200": 5, "200 to 250": 3, "250 to 300": 2, "300 to 350": 2, "350 to 400": 2, "400 to 450": 1, "450 to 500": 1, "over 500": 4}, "percent_of_heat_by_branch": {"1": 11, "2": 29, "3": 18, "4": 5, "5": 3, "6": 2, "7 to 72": 32}, "modes_that_carry_the_most_heat": [{"branch": 3, "at": "q = (0, 0, 1/5)", "equivalent_wavevectors": 2, "frequency_cm-1": 57, "speed_km_per_s": 6.1, "lifetime_ps": 13, "percent_of_heat": 7.0}, {"branch": 2, "at": "q = (0, 1/9, 0)", "equivalent_wavevectors": 2, "frequency_cm-1": 27, "speed_km_per_s": 4.0, "lifetime_ps": 31, "percent_of_heat": 5.1}, {"branch": 2, "at": "q = (0, 0, 1/5)", "equivalent_wavevectors": 2, "frequency_cm-1": 36, "speed_km_per_s": 4.0, "lifetime_ps": 21, "percent_of_heat": 5.0}, {"branch": 3, "at": "q = (0, 1/9, 0)", "equivalent_wavevectors": 2, "frequency_cm-1": 44, "speed_km_per_s": 6.3, "lifetime_ps": 10, "percent_of_heat": 4.3}, {"branch": 1, "at": "q = (0, 0, 1/5)", "equivalent_wavevectors": 2, "frequency_cm-1": 25, "speed_km_per_s": 2.7, "lifetime_ps": 33, "percent_of_heat": 3.6}, {"branch": 2, "at": "q = (0, 1/9, 1/5)", "equivalent_wavevectors": 4, "frequency_cm-1": 38, "speed_km_per_s": 3.2, "lifetime_ps": 14, "percent_of_heat": 3.3}, {"branch": 2, "at": "q = (1/5, 0, 0)", "equivalent_wavevectors": 2, "frequency_cm-1": 25, "speed_km_per_s": 2.9, "lifetime_ps": 23, "percent_of_heat": 2.9}, {"branch": 4, "at": "q = (0, 1/9, 1/5)", "equivalent_wavevectors": 4, "frequency_cm-1": 74, "speed_km_per_s": 6.0, "lifetime_ps": 3.4, "percent_of_heat": 2.8}], "heat_capacity_weighted_anharmonic_linewidth_percent_of_frequency": 4.9, "cubic_forces_at_classical_thermal_displacements_percent_of_harmonic": 20, "four_phonon_percent_of_heat_carrying_phonons_scattering": 16, "tunnelling_percent_of_conductivity": 28}, "structure": {"cell": {"a": 7.696, "b": 5.564, "c": 7.724, "beta": 100.81}, "sites": [["Pr", "4e", 0.1532, 0.2262, 0.4014], ["Sb", "4e", 0.3361, 0.7322, 0.1999], ["O", "4e", 0.1212, 0.5246, 0.1735], ["O", "4e", 0.1721, 0.5052, 0.6321], ["O", "4e", 0.333, 0.6472, 0.9467], ["O", "4e", 0.4412, 0.0872, 0.7936]], "relaxed_in": "r²SCAN", "starting_structure": "a calculated one from the Materials Project"}, "ground_state": {"method": "r²SCAN", "program": "our DFT code", "energy_above_hull_meV_per_atom": 0, "magnetic_order_without_4f_moments": "none"}, "notes_on_the_results": {"notes": ["The conductivity would be 17% higher without four-phonon scattering, and 1% lower in the relaxation-time approximation.", "Our own correction for the longest sound waves, which phono3py's mesh samples poorly, gives 13% of the conductivity.", "The grains' walls are taken to scatter every phonon. The conductivity in grains includes 0.60 W/(m K) of tunnelling, which was calculated again with the walls' scattering added to the modes' widths. The values by axis within one grain include tunnelling.", "Tunnelling isn't calculated again for the mean values without four-phonon scattering and with one isotope of each element, but is held at 0.60 W/(m K).", "By the fitted force constants, the lowest optical mode at Γ is 64 cm⁻¹, with 80% of its kinetic energy on Pr and 12% on Sb; and the lowest mode of the waves that double the cell, at q = (1/2, 0, 0), is 12 cm⁻¹, with 50% of its kinetic energy on Pr, 31% on Sb and 19% on O. Under 40 cm⁻¹ the fit can be off by tens of cm⁻¹, and can hide a weak instability. A mode can be low because its atoms are heavy, so these shares needn't show which atom is held most loosely.", "At 600 K its phonons are strongly damped. Heat then also shifts their frequencies, which is left out, and can change the value by a third or more.", "A separate calculation of its harmonic spectrum, by frozen waves, found no imaginary mode at its own wavevectors.", "The remaining notes are on the crystal's structure and ground state.", "Only estimates put some other structures of this formula higher, so one may still be lower. They rest partly on a stored DFT result in our DFT code's r²SCAN+rVV10, shifted by a fit to the scale of our DFT code's r²SCAN, and partly on a structure that a learned potential relaxed, and DFT didn't."]}, "run_times": {"this_property": ["Drawing of randomly displaced supercells: 3 s on 4 vCPUs (AMD EPYC).", "Our DFT code, r²SCAN single point, 74 runs: from 6 s (96 atoms, 2 k-points) to 59 s (120 atoms, 6 k-points) on 16 vCPUs, summing to 21 min.", "Our DFT code, r²SCAN DFPT permittivity and Born charges with their ground state (24 atoms, 32 k-points, 256-point k-mesh for the field's response in a reduced basis): 7.1 min on 16 vCPUs (Intel Xeon).", "phono3py and FourPhonon, phonon Boltzmann transport with three-phonon scattering and randomly sampled four-phonon processes, after a fit of force constants to given forces (24 atoms, 225 three-phonon q-points): 7.5 min on 16 vCPUs (Intel Xeon).", "Together these used 9.6 vCPU-hours."]}}